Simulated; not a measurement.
{"formula": "Sr2Pd4AuSb3", "space_group": "P-4m2", "property": "Mössbauer parameters", "of": {"nucleus": "197Au"}, "method": {"name": "r²SCAN", "program": "dft", "known_error": "Those of linear gold(I) were 11 to 38% too small, and those of square-planar gold(III) up to 1.9 mm/s off, most of all where the measured one is near zero."}, "notes": ["Spin–orbit coupling is left out, which can move the gradients at and beside Au and Sb. In our tests it moved some heavy elements' by next to nothing, and Bi's in Bi₂Se₃ by over half."], "values": {"sites": {"Au": {"isomer_shift_mm_per_s": null, "quadrupole_splitting_mm_per_s": 1.39, "Vzz_1e21_V_per_m2": 13.1, "asymmetry": 0, "Vzz_axis": "along c"}}}, "structure": {"cell": {"a": 4.643, "c": 10.588}, "sites": [["Sr", "2g", 0, 0.5, 0.2534], ["Pd", "1a", 0, 0, 0], ["Pd", "1b", 0.5, 0.5, 0], ["Pd", "2g", 0, 0.5, 0.6278], ["Au", "1c", 0.5, 0.5, 0.5], ["Sb", "1d", 0, 0, 0.5], ["Sb", "2g", 0, 0.5, 0.8731]], "relaxed_in": "r²SCAN", "starting_structure": "a calculated one from the Alexandria database"}, "ground_state": {"method": "r²SCAN", "program": "dft", "energy_above_hull_meV_per_atom": 13, "magnetic_order": "none"}, "notes_on_the_results": {"notes": ["The parameters are for atoms at rest. Velocities are for the γ ray of 77.3 keV. The splitting has the sign of eQVzz, for the ground level's tabulated quadrupole moment Q of +547 mb (Stone, IAEA, INDC(NDS)-0833, 2021).", "At Au the isomer shift comes out as +2.09 mm/s.", "By Löwdin's projections in the DFT code, Au's d orbitals hold 9.75 electrons, and dxy + dx²−y² − (dxz + dyz)/2 − dz² is 0.00, with z along the axis of Vzz. These counts move charge from anions to cations, so they compare only between sites with like neighbours, and to about 0.03 electron. A positive imbalance makes Vzz more positive, but uneven p orbitals, which aren't counted, often outweigh it.", "The isomer shift is against a source in Pt, from the density at the nucleus by a straight line that is fitted to the measured shifts of 12 sites. It misses those by nearly a fifth of their range, so the shift isn't given as a value."]}, "run_times": {"this_property": ["r²SCAN single point with electric field gradients (10 atoms, 1,690 k-points): 2.1 min on 4 vCPUs (Intel Xeon).", "r²SCAN single point with electric field gradients on a coarser k-mesh as a check (10 atoms, 784 k-points): 40 s on 4 vCPUs (Intel Xeon).", "r²SCAN single point (10 atoms, 384 k-points): 46 s on 4 vCPUs (AMD EPYC).", "Together these used 14 vCPU-minutes."]}}